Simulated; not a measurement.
{"formula": "Mg2Ag6Sn", "space_group": "C2/m", "property": "relaxed structure and formation energy", "method": {"name": "r²SCAN", "program": "dft", "known_error": "On alloys and other crystals with few anions or none in our tests, it missed measured formation enthalpies by 0.05 eV per atom and volumes by 1.5% on average. Its competing phases and elements may have used any of our builds. Put on one zero, their energies agreed within 0.13 meV per atom in nine of ten, but about one magnetic run in fifty ended in another state."}, "notes": ["A learned potential took the relaxation's first steps, and DFT finished it. No distortion of lower symmetry was looked for, except any that an order of spins or orbitals brings, so the crystal may be unstable against one.", "The values with spin–orbit coupling rest on a further run, with no atom moved. All the others leave it out.", "The hull is built from a list of measured and predicted phases of these elements, in the same method. Most of those were relaxed by a learned potential and then loosely by DFT, which in a few left the potential's cell as it was.", "In our tests the cohesive energies of 22 transition metals missed by 0.4 eV per atom on average, and a compound carries its elements' errors in proportion.", "The states at the Fermi level are averaged over about 0.1 eV.", "A label such as Ag1 counts that element's sites, in the structure's order.", "The formation energy is relative to hcp Mg, fcc Ag and grey Sn.", "Our list of phases has no other structure of this formula, so none was compared.", "r²SCAN puts grey tin, the reference for Sn, about 0.1 eV per atom too far below white tin, the metal (against the real difference in Mehl et al., arXiv:2010.07168). So a metal's formation energy can be about 0.1 eV too high for each Sn atom, as our fit to measured intermetallics also finds, with a wide scatter. That changes its energy above the hull only where elemental Sn is a competing phase."], "structure": {"cell": {"a": 9.121, "b": 4.266, "c": 8.843, "beta": 107.62}, "sites": [["Mg", "4i", 0.3279, 0, 0.7626], ["Ag", "4i", 0.0008, 0, 0.3386], ["Ag", "4i", 0.3335, 0, 0.1181], ["Ag", "4i", 0.3347, 0, 0.4456], ["Sn", "2a", 0, 0, 0]], "relaxed_in": "r²SCAN", "before_relaxation": {"source": "a calculated one from the Alexandria database", "space_group": "C2/m", "cell": {"a": 9.225, "b": 4.326, "c": 8.9, "beta": 108.16}, "sites": [["Mg", "4i", 0.3261, 0, 0.7627], ["Ag", "4i", 0.0016, 0, 0.3375], ["Ag", "4i", 0.335, 0, 0.1161], ["Ag", "4i", 0.3351, 0, 0.4451], ["Sn", "2a", 0, 0, 0]]}}, "values": {"formation_energy_eV_per_atom": -0.097, "energy_above_hull_meV_per_atom": 18, "cohesive_energy_eV_per_atom": 2.75, "band_gap_eV": 0.0, "states_at_fermi_level_per_eV_per_atom": 0.25, "unenhanced_sommerfeld_coefficient_mJ_per_K2_per_mol_of_atoms": 0.59, "density_g_per_cm3": 8.25, "volume_Å3_per_atom": 18.22, "magnetic_order": "none", "formation_energy_with_spin_orbit_eV_per_atom": -0.098, "band_gap_with_spin_orbit_eV": 0.0, "states_at_fermi_level_with_spin_orbit_per_eV_per_atom": 0.25, "dimensions_of_bonding": 3, "is_polar": false, "nearest_neighbours_Å": {"Mg–Ag": 2.82, "Ag–Ag": 2.86, "Ag–Sn": 2.9}, "neighbours": {"Mg": "10 Ag at 2.82 to 3.13 Å and 2 Sn at 3.07 Å [cuboctahedron]", "Ag1": "3 Mg (1 at 2.86 and 2 at 2.94 Å), 8 Ag at 2.86 to 2.98 Å and 1 Sn at 2.99 Å [cuboctahedron]", "Ag2": "5 Ag (1 at 2.89, 2 at 2.98 and 2 at 3.05 Å), 3 Sn (1 at 2.90 and 2 at 2.98 Å) and 4 Mg (1 at 2.95, 2 at 2.96 and 1 at 3.13 Å) [cuboctahedron]", "Ag3": "3 Mg (1 at 2.82 and 2 at 2.91 Å) and 9 Ag at 2.87 to 2.96 Å [cuboctahedron]", "Sn": "8 Ag (2 at 2.90, 4 at 2.98 and 2 at 2.99 Å) and 4 Mg at 3.07 Å [cuboctahedron]"}, "lowest_mixture_of_other_formulas": [{"formula": "MgAg3", "space_group": "Cmcm", "share_of_atoms": 0.889, "formation_energy_eV_per_atom": -0.13, "structure_is_by_analogy": true}, {"formula": "Sn", "share_of_atoms": 0.111}], "energy_above_that_mixture_meV_per_atom": 18}, "notes_on_the_results": {"notes": ["The relaxed crystal is itself among the listed phases, one from Alexandria.", "No lower state came from starting with parallel spins."]}, "run_times": {"relaxation_and_ground_state": ["The learned potential PET-MAD, first guess at the structure, which DFT may not use (9 atoms): 12 s on 4 vCPUs (AMD EPYC).", "r²SCAN single point, 2 runs (9 atoms): 11 s (200 k-points, light settings) and 18 s (64 k-points, spin-polarised) on 4 vCPUs (AMD EPYC).", "r²SCAN single point, 3 runs (9 atoms): from 7 s (200 k-points, spin-polarised, light settings) to 12 s (576 k-points) on 16 vCPUs (AMD EPYC), summing to 26 s.", "r²SCAN relaxation, 2 runs (9 atoms, 5 steps): 15 s (240 k-points) and 24 s (576 k-points) on 16 vCPUs (AMD EPYC).", "r²SCAN single point with band energies (9 atoms, 288 k-points, bands at 432 k-points): 19 s on 16 vCPUs (AMD EPYC).", "r²SCAN single point with density of states (9 atoms, 144 k-points, 1,152-point k-mesh for the density of states): 12 s on 16 vCPUs (AMD EPYC).", "r²SCAN+SOC single point with density of states (9 atoms, 144 k-points, 1,152-point k-mesh for the density of states): 47 s on 16 vCPUs (AMD EPYC).", "Together these used 41 vCPU-minutes."]}}